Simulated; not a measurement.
{"formula": "Y6Si2Se3S", "space_group": "C2/m", "property": "electric field gradients and quadrupole couplings", "method": {"name": "r²SCAN", "program": "dft", "known_error": "In our tests on 74 crystals, 83 quadrupole couplings of various elements lay typically 10% from the measured ones, and within 25% four times in five, though small ones can be far off."}, "notes": ["The gradients are for atoms at rest. Vzz is the tensor's principal value of largest size. A coupling is the size of eQVzz/h, for the isotope's tabulated quadrupole moment Q (Stone, IAEA, INDC(NDS)-0833, 2021). A site's number counts its element's sites in the structure's order."], "caution": "Some of these results are doubtful; see the notes after them.", "values": {"sites": {"Y1": {"Vzz_1e21_V_per_m2": 5.88, "asymmetry": 0.19}, "Y2": {"Vzz_1e21_V_per_m2": 1.01, "asymmetry": 0.4}, "Y3": {"Vzz_1e21_V_per_m2": -5.78, "asymmetry": 0.02}, "Si": {"Vzz_1e21_V_per_m2": 0.14, "asymmetry": 0.37}, "Se1": {"Vzz_1e21_V_per_m2": -2.29, "asymmetry": 0.79}, "Se2": {"Vzz_1e21_V_per_m2": -1.53, "asymmetry": 0.36}, "S": {"Vzz_1e21_V_per_m2": -1.19, "asymmetry": 0.05, "Vzz_axis": "at 71° to its shortest bond (to Y)", "isotope": "33S", "quadrupole_coupling_size_MHz": 2.0, "highest_NQR_line_MHz": 1.0}}}, "structure": {"cell": {"a": 17.843, "b": 4.069, "c": 8.199, "beta": 103.87}, "sites": [["Y", "4i", 0.1648, 0, 0.5951], ["Y", "4i", 0.1695, 0, 0.0752], ["Y", "4i", 0.4939, 0, 0.2547], ["Si", "4i", 0.3342, 0, 0.1688], ["Se", "2a", 0, 0, 0], ["Se", "4i", 0.3358, 0, 0.6647], ["S", "2c", 0, 0, 0.5]], "relaxed_in": "r²SCAN", "starting_structure": "a calculated one from the Alexandria database"}, "ground_state": {"method": "r²SCAN", "program": "dft", "energy_above_hull_meV_per_atom": 18, "magnetic_order": "none"}, "notes_on_the_results": {"notes": ["By Löwdin's projections, S's p orbital along the axis of Vzz holds 1.59 electrons, and the two across it 1.59 each on average. These counts move charge from anions to cations, so they compare only between sites with like neighbours, and to about 0.03 electron. In our tests an imbalance of under 0.2 electron followed the gradient poorly.", "At Y1, Y2, Y3, Si, Se1 and Se2, a coarser mesh of k-points may change the gradient by up to a quarter, or by 0.04 × 10²¹ V/m² where it is small."]}, "run_times": {"this_property": ["r²SCAN single point with electric field gradients, 2 runs (12 atoms): 10 s (288 k-points) and 21 s (756 k-points) on 16 vCPUs (AMD EPYC).", "r²SCAN single point (12 atoms, 288 k-points): 16 s on 16 vCPUs (AMD EPYC).", "Together these used 13 vCPU-minutes."]}}